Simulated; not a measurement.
{"formula": "BaV6O11", "space_group": "P6_3/mmc", "property": "relaxed structure and ground state", "method": {"name": "r²SCAN+D3", "program": "dft", "in_general": "The crystal is relaxed with density functional theory in a plane-wave PAW code, using r²SCAN+D3, with spin. That is r²SCAN, a meta-GGA functional, with the D3(BJ) correction for dispersion forces. DFT starts from a learned potential's guess (PET-MAD or PET-OMat) where that lies near the starting structure, and from the starting structure too where the guess goes far. A few collinear magnetic orders are tried wherever a moment survives, and the relaxation keeps the starting symmetry unless such an order lowers it. All this is at 0 K, for perfectly ordered crystals, without zero-point energy, spin–orbit coupling or a Hubbard U. D3 adds an attraction between pairs of atoms, whose strength goes by their elements and their numbers of neighbours. It is used with Becke–Johnson damping and without its three-body term. D4 has one, but its pair terms differ too, since they depend on charges and have other fitted numbers. In the binding between layers, chains or molecules, that difference outweighed the triples in about half of 38 crystals that we compared. For some elements the pairs' strength can change abruptly with the number of neighbours, which put steps of up to 75 meV per atom in the energies of their measured crystals as we scaled the cells. Such steps turned up with Cr, Mn, Fe, Co, Ni, Ge, Mo, Tc, Ru, Pd, In, Sn, W, Re, Tl and Pb, though seldom with some of them.", "caveats": ["The ground state's runs didn't search the filling of the open d or f shell, so a state of lower energy, perhaps with a gap, may have been missed."]}, "notes": ["The V ions lie on a symmetry axis with their d level partly filled, and no run started from a Jahn–Teller distortion that alternates from ion to ion. So r²SCAN+D3 could have missed a gap that needs such a distortion, or an order of the orbitals or charges."], "values": {"volume_Å3_per_atom": 10.61, "density_g_per_cm3": 5.38, "formation_energy_eV_per_atom": -2.792, "band_gap_eV": 0.0, "magnetic_order": "ferromagnetic", "net_spin_moment_μB_per_formula_unit": 10.0, "largest_atomic_spin_moment_μB": 1.36}, "structure": {"cell": {"a": 5.787, "c": 13.172}, "sites": [["Ba", "2c", "1/3", "2/3", 0.25], ["V", "2d", "1/3", "2/3", 0.75], ["V", "4e", 0, 0, 0.1471], ["V", "6g", 0.5, 0, 0], ["O", "4f", "1/3", "2/3", 0.586], ["O", "6h", 0.8502, 0.7004, 0.25], ["O", "12k", 0.1705, 0.341, 0.0792]], "relaxed_in": "r²SCAN+D3", "starting_structure": "a calculated one from the Materials Project", "before_relaxation": {"space_group": "P6_3/mmc", "cell": {"a": 5.818, "c": 13.258}, "sites": [["Ba", "2c", "1/3", "2/3", 0.25], ["V", "2d", "1/3", "2/3", 0.75], ["V", "4e", 0, 0, 0.1467], ["V", "6g", 0.5, 0, 0], ["O", "4f", "1/3", "2/3", 0.5859], ["O", "6h", 0.8505, 0.701, 0.25], ["O", "12k", 0.1703, 0.3406, 0.0788]]}}, "notes_on_the_results": {"notes": ["Relaxed BaV₆O₁₁: space group P6_3/mmc, 36 atoms in the primitive cell, 10.61 Å³ per atom, 5.38 g/cm³", "Neighbours: Ba has 12 O (6 at 2.78 and 6 at 2.90 Å) [BaO₁₂ anticuboctahedron]. V1 has 5 O (3 at 1.84 and 2 at 2.16 Å) [VO₅ trigonal bipyramid]. V2 and V3 have 6 O at 1.93 to 2.02 Å [VO₆ octahedron, angles 80 to 100°]. O1 has 4 V (3 at 2.02 and 1 at 2.16 Å). O2 has 3 V (1 at 1.84 and 2 at 2.02 Å) and 2 Ba at 2.90 Å. O3 has 3 V (1 at 1.93 and 2 at 1.95 Å) and 1 Ba at 2.78 Å. The shortest V–V distance is 2.71 Å and Ba–V 3.34 Å.", "Formation energy: −2.792 eV per atom, from bcc Ba (space group Im-3m), bcc V (space group Im-3m) and O₂ molecules.", "Magnetism: ferromagnetic, with a net moment of 10.00 μB per formula unit (μ₀M = 0.610 T). The moments within atomic spheres, whose radii are about 0.4 of each atom's shortest bond and so grow with it, are V1 1.36, V2 1.34, V3 1.26, O3 −0.05 μB.", "This is the lowest state found from 13 collinear starts. On the structure relaxed from parallel spins, rougher runs with fewer k-points give the states these energies in meV per V, by the share of pairs that are opposed: parallel, 0; all of V2–V2 at 2.71 Å, none of V3–V3 at 2.89 Å, half of V1–V2 at 3.61 Å and all of V1–V1 at 7.38 Å, +30; none of V2–V2 at 2.71 Å, 2/3 of V3–V3 at 2.89 Å, none of V1–V2 at 3.61 Å and none of V1–V1 at 7.38 Å, +33. With each relaxed and with the full k-points, the best other state lies 22 meV per V higher. The list leaves out further states, from +35 up.", "Band gap (r²SCAN+D3): none, so it is a metal. The density of states at the Fermi level, averaged over about 0.1 eV, is 0.37 per eV per atom. Its spin polarisation is 100%, in favour of the majority spin. It is a half-metal: the minority spin has a gap of 3.45 eV, with the Fermi level 2.74 eV above the gap's lower edge."]}, "run_times": {"this_calculation": ["The learned potential PET-OMat, first guess at the structure, which DFT may not use (36 atoms): 14 s on 4 vCPUs (Intel Xeon).", "r²SCAN+D3 single point, 2 runs (36 atoms): 17 s (75 k-points, light settings) and 40 s (32 k-points, spin-polarised) on 4 vCPUs (Intel Xeon).", "r²SCAN+D3 single point, 14 runs (spin-polarised): from 8 s (36 atoms, 75 k-points, light settings) to 86 s (72 atoms, 54 k-points, light settings) on 16 vCPUs, summing to 7.0 min.", "r²SCAN+D3 relaxation, 2 runs (36 atoms, 147 k-points, spin-polarised, 7 steps): 44 s to 2.8 min each on 16 vCPUs (Intel Xeon).", "r²SCAN+D3 single point, 2 runs (spin-polarised, light settings): 1.9 min (72 atoms, 50 k-points) and 2.8 min (36 atoms, 75 k-points) on 16 vCPUs (AMD EPYC).", "r²SCAN+D3 single point with band energies, 2 runs (36 atoms, 324 k-points, spin-polarised): 26 s (bands at 3 k-points) and 74 s (bands at 71 k-points) on 16 vCPUs.", "s-dftd3, D3 dispersion energies at several volumes (36 atoms): 2 s on 4 vCPUs (Intel Xeon).", "Together these used 4.6 vCPU-hours."]}}